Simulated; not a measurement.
{"material": "amorphous Ti₀.₆Hf₀.₄O₁.₄₅N₀.₃₆ on 4H-SiC", "family": "amorphous insulators on GaN and silicon carbide", "design": {"channel": "4H-SiC", "host": "Ti", "guest": "Hf", "share": 0.4, "nitrogen": 0.2}, "what": "one cell of amorphous Ti₀.₆Hf₀.₄O₁.₄₅N₀.₃₆", "formula": "Hf15Ti22N14O53", "method": "Quenched from the melt with the learned potential PET-MAD, which also gave the vibrations, and relaxed with its cell in r²SCAN (our DFT code). The gap with vibrations is from one snapshot, so its difference from the gap at rest is noisy. A gap is at Γ. It passes over one filled level for every 20 anions, and up to as many empty ones that are spread over fewer than ten atoms. The optical permittivity is from r²SCAN in VASP.", "check_against_measurements": {"summary": "Barriers for holes were compared with 18 photoemission values from three groups, mostly of simple oxides on GaN. A change of insulator within one group's values was 0.63 eV off, against 1.03 eV for predicting no change, but among the metal oxides alone it was hardly better than predicting no change. Barriers for electrons failed the same check (1.6 eV off, no better than no change), and oxynitrides, the interface's own dipole and the other properties are unchecked.", "properties": {"barrier for holes": {"bar": "missed, with an error in a change of 0.63 eV, where 0.5 was allowed and predicting no change gives 1.03", "least_change_taken_as_resolved": "0.65 eV"}}, "failed": {"barrier for electrons": "an error in a change of 1.63 eV, against a bar of 0.50 and 1.60 for predicting no change"}}, "known_limit": "Against 12 measured cases on GaN and SiC, ten of this method's conduction edges were within about 0.8 eV, as often high as low. MgO's was about 3 eV too low, and that of an oxide of Al and Ti 1.5 eV too high. So a change in the barrier for electrons between insulators was no better than predicting none.", "caveats": ["By our own rule, a cell is partly crystallised if its cations' strongest Bragg peak is over half a perfect crystal's. Glassy ones have 0.15 to 0.4 of it, and some lie between.", "The hybrid's gaps of these glasses can miss those of real films by about 2 eV either way. Silica's is 9.9 eV against a measured 8.9 (Afanas'ev and Stesmans, 2000), and MgO's barriers on GaN are 2.3 eV for holes and 0.1 for electrons, against a measured 1.2 and 2.8 (Supardan and colleagues, 2019)."], "quench_ps": 14.1, "partly_crystallised": false, "density_g_cm3": 6.447, "optical_permittivity_zz": 5.873, "gap_ev": {"r2scan": 2.866, "hse06": 3.799, "dielectric_dependent_pbe0": 3.875, "dielectric_dependent_pbe0_with_vibrations": 3.836}, "cations": {"Hf": {"anions_around": 6.667, "median_bond_angstrom": 2.134}, "Ti": {"anions_around": 5.636, "median_bond_angstrom": 1.953}}, "largest_force_left_ev_angstrom": 0.055, "structure_from_learned_potential": {"lattice_angstrom": [[10.757, 0.0, 0.0], [0.0, 10.757, 0.0], [0.0, 0.0, 10.757]], "sites_fractional": [["O", 0.4584, 0.1447, 0.5804], ["Hf", 0.544, 0.1449, 0.2268], ["Ti", 0.6969, 0.4803, 0.3693], ["O", 0.8695, 0.1936, 0.9481], ["Hf", 0.3731, 0.8851, 0.151], ["O", 0.0201, 0.0216, 0.9801], ["O", 0.4498, 0.9991, 0.3048], ["Hf", 0.7133, 0.2805, 0.8763], ["O", 0.9067, 0.3846, 0.6608], ["O", 0.2313, 0.8033, 0.8912], ["Ti", 0.1284, 0.0475, 0.6672], ["O", 0.4687, 0.2723, 0.3605], ["N", 0.0494, 0.9046, 0.7509], ["O", 0.295, 0.411, 0.4093], ["Ti", 0.2111, 0.3308, 0.7576], ["Ti", 0.5762, 0.6252, 0.1634], ["O", 0.0712, 0.59, 0.2327], ["O", 0.4906, 0.7579, 0.2377], ["Ti", 0.451, 0.9767, 0.6702], ["O", 0.6665, 0.6531, 0.0183], ["O", 0.7199, 0.1414, 0.1731], ["Hf", 0.6495, 0.1837, 0.5913], ["O", 0.6454, 0.114, 0.4011], ["O", 0.2747, 0.6691, 0.4143], ["N", 0.1276, 0.4764, 0.7299], ["O", 0.7149, 0.7831, 0.8182], ["O", 0.0073, 0.7875, 0.3756], ["O", 0.1617, 0.2323, 0.6144], ["O", 0.2264, 0.0927, 0.8227], ["O", 0.7361, 0.1249, 0.7561], ["Ti", 0.164, 0.7374, 0.2984], ["Ti", 0.3487, 0.2662, 0.4879], ["Ti", 0.5711, 0.4791, 0.6468], ["O", 0.2777, 0.0098, 0.0397], ["O", 0.6227, 0.9693, 0.5888], ["N", 0.5179, 0.0205, 0.0728], ["O", 0.727, 0.619, 0.2425], ["Ti", 0.3056, 0.9772, 0.4247], ["O", 0.9846, 0.3703, 0.1166], ["Ti", 0.5808, 0.9312, 0.9417], ["O", 0.6426, 0.3851, 0.5098], ["O", 0.0666, 0.0098, 0.5063], ["N", 0.5345, 0.5453, 0.8245], ["N", 0.4884, 0.0346, 0.8283], ["O", 0.7582, 0.9659, 0.9739], ["Ti", 0.0066, 0.8449, 0.5408], ["Hf", 0.8171, 0.7564, 0.3394], ["O", 0.7101, 0.586, 0.6528], ["Ti", 0.4507, 0.4378, 0.9404], ["Ti", 0.8188, 0.9667, 0.1464], ["Hf", 0.3993, 0.698, 0.8404], ["O", 0.9791, 0.1394, 0.7095], ["Ti", 0.4699, 0.6754, 0.4128], ["Ti", 0.0946, 0.1114, 0.3019], ["N", 0.5197, 0.5291, 0.3191], ["Hf", 0.8856, 0.0351, 0.8404], ["O", 0.3228, 0.5588, 0.9509], ["O", 0.2598, 0.4454, 0.1672], ["Ti", 0.587, 0.9255, 0.4135], ["Ti", 0.3991, 0.4003, 0.248], ["N", 0.2505, 0.7279, 0.1448], ["N", 0.0102, 0.2546, 0.3818], ["O", 0.8298, 0.1822, 0.5254], ["N", 0.6315, 0.7487, 0.445], ["Ti", 0.1895, 0.58, 0.0896], ["Hf", 0.8223, 0.1819, 0.3312], ["O", 0.4555, 0.5776, 0.5604], ["O", 0.2754, 0.6637, 0.7045], ["Hf", 0.9794, 0.4585, 0.8718], ["O", 0.1455, 0.1819, 0.1578], ["O", 0.6071, 0.3209, 0.7207], ["Ti", 0.0239, 0.2257, 0.046], ["Hf", 0.6788, 0.7821, 0.637], ["O", 0.4996, 0.4766, 0.1002], ["Hf", 0.979, 0.4357, 0.3056], ["Hf", 0.9275, 0.5606, 0.595], ["Hf", 0.1067, 0.7041, 0.7863], ["O", 0.8792, 0.8159, 0.1669], ["O", 0.089, 0.3027, 0.9021], ["N", 0.214, 0.9172, 0.2977], ["O", 0.3427, 0.3816, 0.6378], ["Hf", 0.2406, 0.535, 0.5583], ["O", 0.465, 0.8026, 0.9865], ["N", 0.7908, 0.4501, 0.8986], ["Ti", 0.9818, 0.2586, 0.569], ["N", 0.7921, 0.3671, 0.2924], ["N", 0.9416, 0.0612, 0.235], ["O", 0.4918, 0.8098, 0.7149], ["O", 0.0723, 0.5987, 0.9557], ["Hf", 0.3988, 0.1466, 0.9631], ["O", 0.0635, 0.4753, 0.4835], ["O", 0.41, 0.2457, 0.1404], ["O", 0.4318, 0.86, 0.4744], ["O", 0.8523, 0.5665, 0.4208], ["Ti", 0.7127, 0.6073, 0.8669], ["O", 0.0748, 0.6891, 0.5935], ["O", 0.9234, 0.6253, 0.7762], ["Ti", 0.1667, 0.964, 0.9166], ["O", 0.555, 0.2774, 0.9627], ["O", 0.2834, 0.9711, 0.6132], ["O", 0.7145, 0.9136, 0.2889], ["O", 0.3381, 0.3141, 0.8833], ["O", 0.2581, 0.1442, 0.4047], ["N", 0.8468, 0.8094, 0.5533]]}, "structure_after_r2scan": {"lattice_angstrom": [[10.785, 0.057, 0.215], [0.057, 10.558, 0.053], [0.215, 0.053, 10.804]], "sites_fractional": [["O", 0.4577, 0.1522, 0.5802], ["Hf", 0.5472, 0.1497, 0.2206], ["Ti", 0.7019, 0.4848, 0.3719], ["O", 0.8675, 0.1928, 0.9439], ["Hf", 0.3801, 0.8868, 0.1482], ["O", 0.0187, 0.0175, 0.9766], ["O", 0.4543, 0.0021, 0.3009], ["Hf", 0.7143, 0.2769, 0.8714], ["O", 0.8787, 0.3678, 0.6468], ["O", 0.2239, 0.7996, 0.8887], ["Ti", 0.1274, 0.0445, 0.6627], ["O", 0.4658, 0.2756, 0.3576], ["N", 0.0425, 0.9012, 0.7465], ["O", 0.2956, 0.4183, 0.4136], ["Ti", 0.201, 0.3225, 0.7633], ["Ti", 0.5867, 0.6253, 0.1655], ["O", 0.0722, 0.5938, 0.2391], ["O", 0.5, 0.7607, 0.2331], ["Ti", 0.4472, 0.9846, 0.6705], ["O", 0.6765, 0.6635, 0.0185], ["O", 0.7255, 0.1423, 0.1688], ["Hf", 0.6547, 0.1835, 0.5888], ["O", 0.6428, 0.1202, 0.3973], ["O", 0.2717, 0.6728, 0.4207], ["N", 0.1045, 0.4669, 0.7422], ["O", 0.7002, 0.7978, 0.8149], ["O", 0.0111, 0.7904, 0.38], ["O", 0.165, 0.2316, 0.6082], ["O", 0.2264, 0.0908, 0.8127], ["O", 0.739, 0.1179, 0.7527], ["Ti", 0.1676, 0.7399, 0.302], ["Ti", 0.3437, 0.2687, 0.4925], ["Ti", 0.5734, 0.4786, 0.65], ["O", 0.2793, 0.007, 0.0338], ["O", 0.6173, 0.9734, 0.5846], ["N", 0.5221, 0.0208, 0.0693], ["O", 0.7376, 0.6211, 0.2433], ["Ti", 0.3061, 0.9794, 0.4218], ["O", 0.981, 0.3763, 0.1061], ["Ti", 0.5845, 0.9267, 0.9345], ["O", 0.6428, 0.3848, 0.5115], ["O", 0.0726, 0.0059, 0.5041], ["N", 0.5346, 0.5479, 0.827], ["N", 0.4903, 0.0358, 0.827], ["O", 0.7631, 0.9604, 0.9749], ["Ti", 0.003, 0.8428, 0.5469], ["Hf", 0.8255, 0.7578, 0.3409], ["O", 0.7138, 0.5872, 0.6557], ["Ti", 0.4509, 0.4381, 0.9435], ["Ti", 0.8291, 0.9673, 0.1373], ["Hf", 0.3927, 0.6981, 0.8361], ["O", 0.9818, 0.1426, 0.7074], ["Ti", 0.473, 0.677, 0.4173], ["Ti", 0.103, 0.1124, 0.2922], ["N", 0.527, 0.53, 0.3215], ["Hf", 0.8865, 0.0308, 0.8352], ["O", 0.3189, 0.5577, 0.9527], ["O", 0.257, 0.4452, 0.1749], ["Ti", 0.5897, 0.9312, 0.4096], ["Ti", 0.3998, 0.4038, 0.2492], ["N", 0.2578, 0.7273, 0.1479], ["N", 0.0137, 0.2501, 0.3749], ["O", 0.8335, 0.1683, 0.5176], ["N", 0.6339, 0.7505, 0.4428], ["Ti", 0.1925, 0.5818, 0.0931], ["Hf", 0.8238, 0.1785, 0.3261], ["O", 0.4622, 0.5781, 0.5637], ["O", 0.2664, 0.6531, 0.7084], ["Hf", 0.9782, 0.451, 0.9102], ["O", 0.1546, 0.1896, 0.1506], ["O", 0.6041, 0.3172, 0.7221], ["Ti", 0.0174, 0.2113, 0.057], ["Hf", 0.6724, 0.785, 0.6356], ["O", 0.4982, 0.4841, 0.1018], ["Hf", 0.9806, 0.4378, 0.3106], ["Hf", 0.916, 0.548, 0.6125], ["Hf", 0.0969, 0.6974, 0.7919], ["O", 0.8928, 0.8167, 0.1672], ["O", 0.089, 0.287, 0.9099], ["N", 0.2187, 0.9215, 0.2941], ["O", 0.3299, 0.3846, 0.641], ["Hf", 0.2271, 0.5339, 0.5611], ["O", 0.4613, 0.8026, 0.9786], ["N", 0.7867, 0.4484, 0.9028], ["Ti", 0.9829, 0.2572, 0.5617], ["N", 0.7979, 0.3682, 0.2958], ["N", 0.9526, 0.0753, 0.2114], ["O", 0.4813, 0.8104, 0.706], ["O", 0.0687, 0.6035, 0.9672], ["Hf", 0.3997, 0.1492, 0.9645], ["O", 0.0551, 0.4569, 0.4951], ["O", 0.4098, 0.2495, 0.14], ["O", 0.4339, 0.8607, 0.4682], ["O", 0.8571, 0.5669, 0.4279], ["Ti", 0.7189, 0.609, 0.8681], ["O", 0.0645, 0.6785, 0.5996], ["O", 0.9108, 0.6243, 0.7926], ["Ti", 0.1694, 0.9644, 0.915], ["O", 0.556, 0.2772, 0.9628], ["O", 0.2847, 0.9725, 0.6074], ["O", 0.7302, 0.9229, 0.2923], ["O", 0.3383, 0.3148, 0.8815], ["O", 0.2601, 0.1473, 0.3996], ["N", 0.8413, 0.8209, 0.5525]]}, "run_times": ["r²SCAN and HSE06 on the channel's crystal in our DFT code (8 atoms): 8 s on 16 vCPUs (Intel Xeon).", "melt, quench and vibrations of the glass with PET-MAD, 6 runs (104 atoms): 2,111 to 2,262 s each on 4 vCPUs (AMD EPYC).", "r²SCAN relaxation of the glass in our DFT code, 6 runs (104 atoms): 177 to 877 s each on 16 vCPUs (AMD EPYC, Intel Xeon).", "levels of the glass in our DFT code, once with HSE06 and twice with dielectric-dependent PBE0, 6 runs (104 atoms): 385 to 1,168 s each on 16 vCPUs (AMD EPYC, Intel Xeon).", "melt and quench of the insulator on the channel with PET-MAD, 10 runs (278 atoms): 1,359 to 2,768 s each on 16 vCPUs (AMD EPYC).", "r²SCAN relaxation of the stack in our DFT code, 10 runs (374 atoms): 246 to 923 s each on 16 vCPUs (AMD EPYC, Intel Xeon)."]}